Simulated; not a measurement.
{"formula": "V2O3(SO4)2", "space_group": "P2_1/c", "property": "spin–orbit splittings at the band edges", "method": {"name": "r²SCAN with spin–orbit coupling", "program": "dft", "known_error": "In our tests on 11 semiconductors with no atom heavier than tellurium, r²SCAN's split-off energies were typically 5% under the measured ones (in Carrier and Wei, arXiv:cond-mat/0403409), while its gaps are usually too narrow, and its spin splittings have had only one test against measurement (Sakano et al., arXiv:1205.3005)."}, "notes": ["The bands, and so the gap, were made self-consistent with spin–orbit coupling, with no atom moved.", "The crystal has an inversion, which with time reversal keeps every level twofold, so no band's spins are split.", "Coordinates of k are in the reciprocal axes of the conventional cell.", "The remaining notes are on the crystal's structure and ground state.", "In our tests on thirteen oxides of pentavalent V, the gap in r²SCAN was from 13% narrower than the measured one to 30% wider, and more often wider."], "values": {"r²SCAN_gap_without_the_coupling_eV": 2.51, "r²SCAN_gap_with_the_coupling_eV": 2.51, "valence_top_at": "zone-boundary point k = (0.5, 0, 0)", "conduction_bottom_at": "Γ", "valence_spin_splitting_meV": 0, "valence_spin_splitting_coefficient_α_eV_Å": 0, "conduction_spin_splitting_meV": 0, "conduction_spin_splitting_coefficient_α_eV_Å": 0}, "structure": {"cell": {"a": 9.889, "b": 9.01, "c": 9.525, "beta": 105.18}, "sites": [["V", "4e", 0.1689, 0.1292, 0.3582], ["V", "4e", 0.3221, 0.6253, 0.1219], ["S", "4e", 0.0265, 0.7146, 0.927], ["S", "4e", 0.3971, 0.5755, 0.7889], ["O", "4e", 0.0034, 0.5716, 0.8562], ["O", "4e", 0.025, 0.1598, 0.174], ["O", "4e", 0.042, 0.2297, 0.4518], ["O", "4e", 0.1785, 0.7448, 0.9897], ["O", "4e", 0.2507, 0.5153, 0.7484], ["O", "4e", 0.254, 0.6089, 0.2506], ["O", "4e", 0.2586, 0.0374, 0.5207], ["O", "4e", 0.2673, 0.2373, 0.8543], ["O", "4e", 0.409, 0.6773, 0.6701], ["O", "4e", 0.4307, 0.6481, 0.9292], ["O", "4e", 0.4923, 0.0506, 0.2834]], "relaxed_in": "r²SCAN", "starting_structure": "a measured one from the Crystallography Open Database"}, "ground_state": {"method": "r²SCAN", "program": "dft", "energy_above_hull_meV_per_atom": 0, "magnetic_order": "none"}, "notes_on_the_results": {"notes": ["Without the coupling, neither edge is a threefold level that lies clear of the other bands, so no split-off energy is given."]}, "run_times": {"this_property": ["r²SCAN+SOC single point with band energies (60 atoms, 18 k-points, with a search for the band edges over many further k-points): 68 s on 16 vCPUs (AMD EPYC)."]}}